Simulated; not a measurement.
{"formula": "Ba6Au5Bi", "space_group": "Immm", "property": "Bader charges", "method": {"name": "r²SCAN, with Bader's analysis of the density", "program": "our DFT code", "known_error": "In our tests on over 100 crystals, our DFT code's and VASP's mean charges of an element differed by 0.01 e in the median, and by about 0.3 e at most, in perchlorates, where our DFT code's match a calculation with all the electrons."}, "notes": ["Sites are numbered by element in the order of the structure's list, and are given only where an element's atoms differ by 0.05 e or more.", "A Bader charge is not an oxidation state: in a salt it's usually smaller, and in an alloy it also counts how the atoms share the space.", "Our own script averages the atoms' charges, and gives any maximum of the density on a bond between two like atoms of a non-metal or metalloid to those atoms.", "Electrons between the atoms, as in an electride, count as an atom's unless the density has a maximum there.", "The values leave out spin–orbit coupling."], "structure": {"cell": {"a": 5.699, "b": 8.121, "c": 17.263}, "sites": [["Ba", "4g", 0, 0.2393, 0], ["Ba", "8l", 0, 0.2534, 0.3295], ["Au", "2b", 0, 0.5, 0.5], ["Au", "4i", 0, 0, 0.1676], ["Au", "4j", 0.5, 0, 0.3331], ["Bi", "2c", 0.5, 0.5, 0]], "relaxed_in": "r²SCAN", "starting_structure": "a calculated one from the Alexandria database"}, "values": {"mean_charges_e": {"Ba": 1.24, "Au": -1.21, "Bi": -1.44}, "charges_of_unlike_sites_e": {"Au1": -1.2, "Au2": -1.25, "Au3": -1.16}, "mean_basin_volumes_Å3": {"Ba": 28.0, "Au": 37.3, "Bi": 45.3}}, "ground_state": {"method": "r²SCAN", "program": "our DFT code", "energy_above_hull_meV_per_atom": 56, "magnetic_order": "none"}, "run_times": {"this_property": ["Our DFT code, r²SCAN single point with Bader charges (12 atoms, 240 k-points): 20 s on 16 vCPUs (Intel Xeon)."]}}